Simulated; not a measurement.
{"formula": "CaPd2P2", "space_group": "I4/mmm", "property": "phonon spectrum", "method": {"name": "harmonic phonons by finite displacements in r²SCAN", "program": "The DFT code for the forces and phonopy 4.13 for the interpolation, with our own scripts for the force constants and sums", "known_error": "In our tests on crystals that r²SCAN makes metals without moments, the entropy at 298 K was typically 2% from the measured one and at worst 13% too low (13 crystals), the highest optical frequency at Γ, without any longitudinal shift, typically 4% and at worst 14% (14), and the zone's boundary wasn't tested."}, "notes": ["The force constants are from frozen waves at 10 distinct wavevectors, on a superlattice that is at least 11 Å across.", "The electrons are smeared by 0.15 eV, which weakens any anomaly that comes from the Fermi surface.", "The sums over the modes are given whether or not the crystal survives to each temperature, and leave out anharmonicity, thermal expansion and the electrons' part.", "The k-points can move a metal's low modes far: in our tests a denser mesh raised one by half in one metal, and made a large imaginary one real in another.", "An instability that the Fermi surface causes between the calculated wavevectors could be missed, as could a weak one to a uniform strain.", "The Debye temperature is that of a Debye spectrum with the same mean frequency, and can lie far from the usual one, which rests on the sound waves.", "The dispersion's lines are in the reciprocal axes of the conventional cell, and run from Γ up to the wave that doubles the primitive cell. A point with * is interpolated, which is least sure for the lowest branches, and can make a real mode imaginary.", "Wavevectors q are in the reciprocal axes of the conventional cell."], "caution": "The crystal's structure or ground state is in some doubt; see the notes after the results.", "values": {"has_imaginary_modes": false, "highest_frequency_cm-1": 457, "optical_frequencies_at_gamma_cm-1": [68, 109, 109, 149, 149, 194, 208, 233, 233, 266, 266, 457], "frequencies_at_zone_boundary_cm-1": {"q = (0, 0, 1)": [65, 65, 89, 105, 105, 109, 146, 146, 186, 247, 247, 259, 259, 266, 432], "q = (1/2, 0, 1/2)": [67, 68, 72, 73, 98, 101, 161, 179, 185, 206, 230, 252, 253, 290, 437], "q = (1/2, 1/2, 0)": [80, 86, 88, 90, 116, 144, 161, 165, 187, 207, 248, 273, 276, 299, 441]}, "dispersion_cm-1": {"(ζ, 0, 0)": {"ζ = 0": [0, 0, 0, 68, 109, 109, 149, 149, 194, 208, 233, 233, 265, 265, 457], "ζ = 1/4*": [26, 56, 70, 86, 96, 109, 156, 159, 191, 197, 232, 233, 261, 281, 453], "ζ = 1/2": [61, 71, 75, 79, 93, 99, 161, 180, 180, 211, 230, 245, 254, 293, 443], "ζ = 3/4*": [66, 72, 91, 93, 99, 104, 152, 164, 182, 242, 245, 249, 260, 271, 435], "ζ = 1": [65, 65, 89, 105, 105, 109, 146, 146, 186, 247, 247, 259, 259, 266, 432]}, "(ζ, ζ, 0)": {"ζ = 0": [0, 0, 0, 68, 109, 109, 149, 149, 194, 208, 233, 233, 265, 265, 457], "ζ = 1/8*": [42, 43, 62, 69, 101, 112, 151, 155, 193, 200, 231, 237, 269, 269, 455], "ζ = 1/4": [70, 72, 76, 87, 100, 118, 155, 168, 186, 196, 240, 244, 273, 279, 451], "ζ = 3/8*": [79, 84, 85, 86, 118, 130, 161, 166, 185, 202, 247, 264, 274, 293, 444], "ζ = 1/2": [80, 86, 88, 90, 116, 144, 161, 165, 187, 207, 248, 273, 276, 299, 441]}, "(0, 0, ζ)": {"ζ = 0": [0, 0, 0, 68, 109, 109, 149, 149, 194, 208, 233, 233, 265, 265, 457], "ζ = 1/4*": [26, 26, 47, 70, 107, 107, 149, 149, 195, 212, 233, 233, 264, 264, 452], "ζ = 1/2": [48, 48, 77, 82, 104, 104, 148, 148, 193, 231, 236, 236, 261, 261, 442], "ζ = 3/4*": [62, 62, 85, 102, 104, 104, 147, 147, 188, 242, 242, 255, 259, 259, 434], "ζ = 1": [65, 65, 89, 105, 105, 109, 146, 146, 186, 247, 247, 259, 259, 266, 432]}}, "density_of_states": {"bin_width_cm-1": 25, "percent_of_modes": [0, 1, 9, 19, 9, 2, 11, 9, 5, 10, 11, 6, 0, 0, 0, 0, 0, 6, 0]}, "mean_frequency_cm-1": 181, "mean_frequency_by_element_cm-1": {"Ca": 173, "Pd": 97, "P": 271}, "debye_temperature_of_the_mean_frequency_K": 348, "widest_gap_cm-1": 133, "branch_groups": [{"branches": 14, "range_cm-1": [0, 299], "kinetic_energy_percent": {"Pd": 43, "P": 36, "Ca": 21}}, {"branches": 1, "range_cm-1": [432, 457], "kinetic_energy_percent": {"P": 99}}], "zero_point_energy_meV_per_atom": 33.8, "vibrational_free_energy_meV_per_atom": {"50 K": 33, "100 K": 29, "200 K": 10, "298 K": -19, "600 K": -152, "1000 K": -387}, "vibrational_entropy_J_per_K_mol_atoms": {"50 K": 3.8, "100 K": 11.5, "200 K": 24.3, "298 K": 33.2, "600 K": 49.9, "1000 K": 62.4}, "isochoric_heat_capacity_J_per_K_mol_atoms": {"50 K": 7.4, "100 K": 15.1, "200 K": 21.2, "298 K": 23.1, "600 K": 24.4, "1000 K": 24.8}, "isochoric_specific_heat_at_298_K_J_per_g_K": 0.366, "mean_on_site_force_constant_N_per_m": {"Ca": 73, "Pd": 69, "P": 148}, "rms_displacement_along_one_axis_at_298_K_Å": {"Ca": 0.091, "Pd": 0.102, "P": 0.081}, "rms_displacement_along_one_axis_at_0_K_Å": {"Ca": 0.051, "Pd": 0.043, "P": 0.049}, "rms_displacement_by_axis_at_298_K_Å": {"Ca": {"c": 0.086, "perpendicular to c": 0.093}, "Pd": {"c": 0.103, "perpendicular to c": 0.101}, "P": {"c": 0.076, "perpendicular to c": 0.084}}}, "measured": ["Measured: Debye temperature 278 K (single crystal, calorimetric, relaxation calorimetry)."], "structure": {"cell": {"a": 4.143, "c": 9.705}, "sites": [["Ca", "2a", 0, 0, 0], ["Pd", "4d", 0, 0.5, 0.25], ["P", "4e", 0, 0, 0.3884]], "relaxed_in": "r²SCAN", "starting_structure": "a calculated one from the Materials Project"}, "ground_state": {"method": "r²SCAN", "program": "dft", "energy_above_hull_meV_per_atom": 0, "magnetic_order": "none"}, "notes_on_the_results": {"notes": ["The zone's boundary is listed only where a wave doubles the cell. The softest mode there has 92% of its kinetic energy on Pd, and moves the atoms mostly perpendicular to c. Pd moves furthest.", "The remaining notes are on the crystal's structure and ground state.", "Learned potentials relaxed some other structures of this formula and put them higher, and DFT didn't calculate them, so one may still be lower."]}, "run_times": {"this_property": ["r²SCAN single point (5 atoms, 1,152 k-points): 13 s on 4 vCPUs (Intel Xeon).", "r²SCAN single point, 35 runs: from 9 s (5 atoms, 1,152 k-points) to 2.0 min (20 atoms, 288 k-points) on 16 vCPUs, summing to 21 min.", "phonopy, phonon spectrum and thermal properties from given force constants (5 atoms): 1 s on 4 vCPUs (Intel Xeon).", "phonopy, phonon density of states from given force constants (5 atoms): 1 s on 4 vCPUs (Intel Xeon).", "phonopy, phonon dispersion from given force constants (5 atoms): 1 s on 4 vCPUs (Intel Xeon).", "Together these used 5.7 vCPU-hours."]}}